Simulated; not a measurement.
{"formula": "Sc8GeTe4Se3", "space_group": "R-3m", "property": "optical response and colour of a metal", "method": {"name": "r²SCAN", "program": "dft", "known_error": "In our tests on 21 metals, its reflectance near 633 nm missed the measured one by 4 percentage points in the median, but by 19 to 28 in copper, TiN and AuAl₂, and in an earlier test by 38 in VN."}, "notes": ["The spectrum is that of independent particles, without local fields or spin–orbit coupling. The free electrons' damping isn't calculated, but taken as 0.1 eV. The transitions between bands are smeared by 0.1 eV, and their lifetimes, which would smooth peaks and dips, are left out.", "A reflectance is a flat surface's at normal incidence, and the colour is that of its mirror reflection in daylight. They and ε are means over polarisations. The film is free-standing and has that mean ε, and the sunlight is AM1.5G. The sphere is far smaller than the wavelength, and a value for a range is a mean over photon energy. The dip is the lowest clear local minimum from 390 to 750 nm, and its place is only rough.", "The lowest plasmon is taken as the first energy at which ε₁ rises through zero with an ε₂ under 2, or under 5 if that zero is sharp. The strongest peak of energy loss can lie far higher. Over 8 eV ε₁ often grazes zero, so the plasmon can be many eV wide, and another zero could have counted. Its energy hasn't been tested against measurement."], "values": {"unscreened_plasma_energy_of_free_electrons_eV": 3.04, "least_unscreened_plasma_energy_over_polarisations_eV": 2.21, "polarisation_of_plasmon_and_onset": "across c", "lowest_plasmon_eV": 17.26, "interband_onset_eV": null, "reflectance_percent": {"450 nm": 26, "550 nm": 32, "633 nm": 32, "650 nm": 32}, "permittivity_at_633_nm": {"ε1": 3.0, "ε2": 7.6}, "dip_in_reflectance": {"wavelength_nm": 420, "reflectance_percent": 26}, "interband_ε2": {"0.5 eV": 34, "0.75 eV": 8.5, "1 eV": 7.3, "1.25 eV": 16, "1.5 eV": 10, "2 eV": 7.6, "3 eV": 5.6, "5 eV": 8.1}, "colour_CIELAB": {"L*": 63, "a*": -2, "b*": 7, "C*": 7}, "sunlight_absorbed_by_an_opaque_piece_percent": 57, "daylight_through_a_10_nm_film_percent": 49, "width_of_hyperbolic_range_eV": 0.45, "absorption_of_a_small_sphere_in_water_um2_per_um3": {"400 to 700 nm": 18, "700 to 1350 nm": 13}, "mean_interband_ε2_from_800_to_2500_nm": 12}, "structure": {"cell": {"a": 7.986, "c": 19.947}, "sites": [["Sc", "6c", 0, 0, 0.2618], ["Sc", "18h", 0.1624, 0.8376, 0.0715], ["Ge", "3a", 0, 0, 0], ["Te", "3b", 0, 0, 0.5], ["Te", "9d", 0.5, 0, 0.5], ["Se", "9e", 0.5, 0, 0]], "relaxed_in": "r²SCAN", "starting_structure": "a calculated one from the Alexandria database"}, "ground_state": {"method": "r²SCAN", "program": "dft", "energy_above_hull_meV_per_atom": 26, "magnetic_order": "none"}, "notes_on_the_results": {"notes": ["The free electrons' plasma energy is 3.04 eV (3.4 across c and 2.2 along c). The plasmon is given for light polarised across c, where the crystal conducts best. That polarisation's ε₁ first rises through zero at 1.57 eV, but with an ε₂ of 6.2 that is too damped to count as a plasmon. The lowest zero that is sharp, or has little loss, is the plasmon at 17.26 eV.", "Up to 8 eV, the mean ε₂ of the transitions between bands has local peaks of 16 at 1.3 eV and 9.9 at 4.1 eV. For light polarised across c, the ε₂ of the transitions between bands is already over 1 at 0.3 eV, the lowest energy that is looked at, so no onset is given. A clear window, in which it stays under 1 just above the plasmon, is looked for only where the plasmon lies under 5 eV.", "At 633 nm, depending on the polarisation, it reflects 29% across c and 38% along c, a contrast of 9 points.", "The absorption of a small sphere of it in water has no strong, clear peak between 0.5 and 5 eV, but rises to 49 μm² per μm³ by 5 eV. The sphere's plasmon needs ε₁ near −3.5 and a small ε₂.", "From 0.66 eV to 1.11 eV the crystal is hyperbolic: ε₁ is negative for one polarisation and positive for another, and in both larger in size than ε₂. The loss matters least at 0.86 eV, where ε is −22 + 9.0i across c and 17 + 6.8i along c. Its lower end is set by the positive ε₁, and just beyond it ε is 5.8 + 6.1i along c. Its upper end is set by the negative ε₁, and just beyond it ε is −6.4 + 6.8i across c."]}, "run_times": {"this_property": ["r²SCAN single point with independent-particle optics (16 atoms, 6×6×6 k-mesh, 251 bands, k·p interpolation between the k-points): 3.0 min on 4 vCPUs (AMD EPYC)."]}}